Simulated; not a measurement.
{"formula": "KBaAu2H6", "space_group": "C2/c", "property": "plasma frequency and Fermi velocity", "method": {"name": "r²SCAN", "program": "The DFT code and BoltzTraP2 26.3.1", "known_error": "In our tests on 28 metals, its plasma frequencies missed the measured ones by 13% in the median and were mostly too high, most of all in the magnets Fe and FeSn, at 1.7 and 2.6 times the measured."}, "notes": ["BoltzTraP2 interpolated the bands from 600 irreducible k-points. The sums over the Fermi surface are at 300 K, without spin–orbit coupling. The plasma frequency is Drude's, unscreened. All electrons are taken to have one mean free path λ, which isn't calculated. Correlations that make electrons heavier are left out."], "values": {"plasma_frequency_eV": 2.31, "rms_fermi_velocity_1e5_m_per_s": 3.52, "resistivity_times_mean_free_path_1e-16_ohm_m2": 34.8, "lowest_plasma_frequency_eV": 1.34, "highest_plasma_frequency_eV": 3.09, "resistivity_times_mean_free_path_along_best_axis_1e-16_ohm_m2": 21.2, "resistivity_times_mean_free_path_along_worst_axis_1e-16_ohm_m2": 83.5}, "structure": {"cell": {"a": 8.691, "b": 11.548, "c": 6.405, "beta": 105.42}, "sites": [["K", "4e", 0, 0.0944, 0.25], ["Ba", "4e", 0, 0.6337, 0.25], ["Au", "8f", 0.1824, 0.3548, 0.3168], ["H", "8f", 0.0435, 0.1307, 0.7392], ["H", "8f", 0.1887, 0.2505, 0.144], ["H", "8f", 0.1978, 0.4613, 0.4951]], "relaxed_in": "r²SCAN", "starting_structure": "a calculated one from the Alexandria database"}, "ground_state": {"method": "r²SCAN", "program": "dft", "energy_above_hull_meV_per_atom": 46, "magnetic_order": "none"}, "notes_on_the_results": {"notes": ["The plasma frequency is 3.09 eV along a, 2.16 normal to the ab plane and 1.34 along b, with a root mean square of 2.31. On their own k-mesh, these sums have 0.25 states per eV and atom at the Fermi level.", "The resistivity times λ is 21.2 × 10⁻¹⁶ Ω m² along a, 37.0 normal to the ab plane and 83.5 along b, with a harmonic mean of 34.8."]}, "run_times": {"this_property": ["r²SCAN single point with band energies, 5 runs (20 atoms, 150 k-points): from 20 s (bands at 186 k-points) to 39 s (bands at 320 k-points) on 16 vCPUs (Intel Xeon), summing to 2.5 min.", "BoltzTraP2, band interpolation and Boltzmann transport, 3 runs (20 atoms, 4 bands): from 2 s (84 irreducible k-points) to 3 s (600 irreducible k-points) on 4 vCPUs (AMD EPYC), summing to 8 s.", "Together these used 41 vCPU-minutes."]}}